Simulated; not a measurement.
{"formula": "Ba6La2Ga4O15", "space_group": "Cc", "property": "orbital make-up of the electronic states", "method": {"name": "r²SCAN, with Löwdin's projections of the states", "program": "our DFT code", "known_error": "In our tests on 61 crystals, our DFT code and VASP agreed within 0.05 eV on a centre and 1 point on a share nine times in ten, but another choice of orbitals often changes a share by 10 to 60% of itself, and typically moves a centre by 0.1 eV, or by 0.3 for an early metal's d and 0.7 for a metal's p."}, "notes": ["Our DFT code projects the states on free atoms' orbitals, made orthogonal by Löwdin's method, and our own script averages over energy, so counts and shares are approximate.", "A shell's centre is the mean energy of the middle 80% of its filled states, over all its element's atoms, and its marks are the means around their 10% and 90% points. Its count includes its share of the bonds, so a formally empty shell has one too.", "What a shell has below the lowest energy that is counted, as in the 2s bands of N, O and F, is left out, so its count can be short.", "Energies are from the valence-band top, and states are counted down to −12 eV, or −17 for Ba 5p and Ga 4s. A shell may have gaps between its marks, so its centre is a mean and needn't be a level. Weight in a distant band can pull a mark far out, and the centre too.", "The shares of the highest filled and the lowest empty state are means over any states that are degenerate with them. Those within 0.3 eV can differ, since a flatter band nearby can outweigh that state.", "The empty d shell of Ba is projected on for the shares, and not for the counts.", "The d shells of Ba and La are wide enough to take in part of the neighbours' states, so their weight in the filled states can be too high.", "The f shell of La is empty in the free atom, so its count is mixed in from other states, and its weight in the filled states depends much on the projection.", "These states are calculated without spin–orbit coupling, which would split Ba 5p.", "The remaining notes are on the crystal's structure and ground state.", "The gap in r²SCAN is typically 20 to 30% too narrow, by our tests."], "caution": "Some of these results are doubtful; see the notes after them.", "structure": {"cell": {"a": 11.912, "b": 20.416, "c": 7.102, "beta": 90.57}, "sites": [["Ba", "4a", 0, 0.0019, 0], ["Ba", "4a", 0.0045, 0.1746, 0.3364], ["Ba", "4a", 0.2202, 0.2626, 0.6666], ["Ba", "4a", 0.2378, 0.4137, 0.3343], ["Ba", "4a", 0.2584, 0.0876, 0.8239], ["Ba", "4a", 0.5002, 0.167, 0.5177], ["La", "4a", -0.0011, 0.4796, 0.6614], ["La", "4a", 0.2827, 0.2403, 0.1644], ["Ga", "4a", 0.0047, 0.1782, 0.8307], ["Ga", "4a", 0.0016, 0.3348, 0.4731], ["Ga", "4a", 0.2307, 0.4125, 0.8388], ["Ga", "4a", 0.2693, 0.0878, 0.3242], ["O", "4a", 0.0008, 0.417, 0.3324], ["O", "4a", 0.0227, 0.0992, 0.7146], ["O", "4a", 0.1201, 0.295, 0.3265], ["O", "4a", 0.1218, 0.3811, 0.6607], ["O", "4a", 0.1257, 0.1964, 0.9893], ["O", "4a", 0.135, 0.4667, 0.9712], ["O", "4a", 0.1476, 0.0446, 0.232], ["O", "4a", 0.2372, 0.1642, 0.4455], ["O", "4a", 0.2703, 0.3417, 0.9871], ["O", "4a", 0.3498, 0.4548, 0.7353], ["O", "4a", 0.3631, 0.0336, 0.4645], ["O", "4a", 0.3713, 0.3103, 0.4505], ["O", "4a", 0.374, 0.1209, 0.1488], ["O", "4a", 0.3815, 0.2061, 0.8423], ["O", "4a", 0.4946, 0.2485, 0.1639]], "relaxed_in": "r²SCAN", "starting_structure": "a calculated one from the Materials Project"}, "values": {"filled_shells": {"Ba 5p": {"electrons_per_atom": 5.9, "centre_eV": -10.78, "lower_mark_eV": -11.3, "upper_mark_eV": -9.4}, "La 5d": {"electrons_per_atom": 1.2, "centre_eV": -2.22, "lower_mark_eV": -5.0, "upper_mark_eV": -1.0}, "La 4f": {"electrons_per_atom": 0.2, "centre_eV": -1.35, "lower_mark_eV": -3.5, "upper_mark_eV": -0.4}, "Ga 4s": {"electrons_per_atom": 0.5, "centre_eV": -4.95, "lower_mark_eV": -7.0, "upper_mark_eV": -3.6}, "Ga 4p": {"electrons_per_atom": 0.8, "centre_eV": -2.75, "lower_mark_eV": -5.5, "upper_mark_eV": -1.6}, "O 2p": {"electrons_per_atom": 5.1, "centre_eV": -1.49, "lower_mark_eV": -3.6, "upper_mark_eV": -0.4}}, "shares_within_0.3_eV_of_the_valence_band_top_percent": {"O 2p": 92, "Ba 5d": 2, "La 5d": 1, "La 4f": 1, "the rest": 4}, "shares_within_0.3_eV_of_the_conduction_band_bottom_percent": {"Ba 5d": 14, "Ga 4s": 11, "O 2p": 10, "La 5d": 6, "Ga 4p": 5, "La 4f": 2, "the rest": 52}, "shares_of_the_highest_filled_state_percent": {"O 2p": 92, "Ba 5d": 2, "La 4f": 1, "the rest": 6}, "shares_of_the_lowest_empty_state_percent": {"Ga 4s": 13, "O 2p": 9, "Ba 5d": 4, "La 5d": 4, "Ga 4p": 4, "La 4f": 1, "the rest": 66}}, "ground_state": {"method": "r²SCAN", "program": "our DFT code", "energy_above_hull_meV_per_atom": 0, "magnetic_order": "none"}, "notes_on_the_results": {"notes": ["The highest energy at which Ba 5p holds most of the states is −9.79 eV, and the next band begins 3.75 eV above that.", "The rest of the states lies in shells that aren't named, such as most elements' outer s, or in no orbital, as between the atoms. At the conduction-band bottom it is so large that the named shells are a poor description. Most metals' empty p shells aren't projected on, so their neighbours' counts and shares take in part of that weight."]}, "run_times": {"this_property": ["Our DFT code, r²SCAN single point with density of states, 2 runs (54 atoms, 36 k-points, 288-point k-mesh for the density of states): 13 to 16 min each on 16 vCPUs (AMD EPYC).", "Of these, the runs added for the analysis of the shells (methods run: r²SCAN) used 3.4 vCPU-hours.", "Of these, the runs added for the analysis of the band edges (methods run: r²SCAN) used 4.3 vCPU-hours.", "A calculation may also rest on runs that weren't added for it."]}}